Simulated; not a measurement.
{"formula": "LiLa2NbO6", "space_group": "P2_1/c", "property": "dielectric response", "method": {"name": "r²SCAN perturbation theory, at 0 K", "program": "dft", "known_error": "In our tests against measurements, in r²SCAN, electronic permittivities under 5, in transition metals' compounds, were typically 10% off (4 crystals), and static ones from 20 to 40 were 16% off (20, mostly measured at room temperature)."}, "notes": ["The indices and the reflectance, at normal incidence, hold well below the gap and above the vibrations, and the polarisability is by Clausius and Mossotti's relation. A single permittivity is a mean over directions, and the single index and the reflectance follow from the mean electronic permittivity. The principal indices are listed lowest first, and the birefringence is their spread.", "Tensors have x along a and y in the plane of a and b, and a Born tensor is that of the atom at its site's listed position, with a row for each direction of the field. An element's sites are numbered in the structure's order.", "The listed frequencies are harmonic, at Γ and transverse, with each degenerate set given once. Stability away from Γ wasn't calculated.", "The remaining notes are on the crystal's structure and ground state.", "In a wide-gap oxide of Ti, V, Nb, Ta, Mo or W, the gap in r²SCAN is typically 0 to 15% below the measured edge of absorption, by our tests."], "values": {"static_permittivity": 33.8, "electronic_permittivity": 4.59, "ionic_permittivity": 29.2, "refractive_index": 2.14, "principal_refractive_indices": [2.119, 2.143, 2.164], "birefringence": 0.044, "reflectance_below_the_gap": 0.132, "electronic_polarisability_Å3_per_formula_unit": 16.8, "static_permittivity_tensor": [[36.3, 0, 0.4], [0, 32.7, 0], [0.4, 0, 32.4]], "electronic_permittivity_tensor": [[4.66, 0, 0.07], [0, 4.59, 0], [0.07, 0, 4.52]], "born_charges_e": [{"site": "Li", "mean": 1.34, "tensor": [[1.32, 0.09, -0.1], [-0.05, 1.37, 0.04], [0.08, 0.04, 1.35]]}, {"site": "La", "mean": 4.23, "tensor": [[4.4, 0.33, 0.3], [0.17, 4.25, 0.04], [-0.19, 0.39, 4.04]]}, {"site": "Nb", "mean": 6.04, "tensor": [[6.16, -0.09, -0.46], [0.75, 5.94, -0.35], [0.74, 0.11, 6.02]]}, {"site": "O1", "mean": -2.6, "tensor": [[-3.22, 0.31, -0.35], [0.29, -2.27, 0.25], [-0.44, 0.1, -2.32]]}, {"site": "O2", "mean": -2.66, "tensor": [[-2.26, -0.38, -0.37], [-0.42, -3.39, -0.63], [-0.43, -0.63, -2.33]]}, {"site": "O3", "mean": -2.66, "tensor": [[-2.66, 0.32, 0.7], [0.28, -2.24, 0.32], [0.66, 0.35, -3.07]]}], "infrared_active_frequencies_cm-1": [69, 84, 84, 140, 149, 161, 169, 177, 177, 226, 235, 243, 246, 262, 268, 278, 279, 284, 302, 317, 319, 344, 344, 356, 389, 434, 451, 511, 518, 530, 539, 548, 603], "permittivity_that_each_adds": [0.14, 0.29, 0.26, 5.97, 6.44, 4.14, 0.46, 0.19, 1.01, 0.13, 0.15, 0.65, 0.32, 2.1, 0.87, 0.83, 0.63, 0.64, 0.82, 0.31, 0.65, 0.17, 0.66, 0.35, 0.25, 0.04, 0.02, 0.09, 0.2, 0.21, 0.0, 0.19, 0.01], "other_optical_frequencies_cm-1": [99, 103, 117, 129, 139, 160, 170, 194, 214, 245, 275, 294, 361, 388, 415, 426, 427, 469, 499, 517, 538, 598, 714, 717], "highest_polar_longitudinal_frequency_cm-1": 671}, "structure": {"cell": {"a": 5.62, "b": 5.776, "c": 9.712, "beta": 125.07}, "sites": [["Li", "2a", 0, 0, 0], ["La", "4e", 0.238, 0.0509, 0.7482], ["Nb", "2d", 0.5, 0, 0.5], ["O", "4e", 0.1677, 0.1901, 0.454], ["O", "4e", 0.2603, 0.7156, 0.4482], ["O", "4e", 0.3531, 0.0311, 0.2596]], "relaxed_in": "r²SCAN", "starting_structure": "a calculated one from the Open Quantum Materials Database"}, "ground_state": {"method": "r²SCAN", "program": "dft", "energy_above_hull_meV_per_atom": 5, "magnetic_order": "none"}, "notes_on_the_results": {"notes": ["Of the 29.2 that the ions add to the mean permittivity, 6.44 comes from the vibration at 149 cm⁻¹ (kinetic energy 50% O, 33% La and 17% Nb), 5.97 from that at 140 cm⁻¹ (58% O, 29% La and 13% Nb) and 4.14 from that at 161 cm⁻¹ (37% O, 33% La and 28% Nb). The lowest vibration that adds 0.1 or more is at 69 cm⁻¹ (67% La and 23% Nb), and adds 0.14. The polar vibrations' mean frequency, weighted by what each adds and taken over inverse squares, is 167 cm⁻¹.", "The lowest optical vibration's kinetic energy is 67% La and 23% Nb, and the highest one's 100% O.", "The structure's symmetry forbids piezoelectricity."]}, "run_times": {"this_property": ["r²SCAN DFPT Γ-point phonons, permittivity and Born charges with their ground state (20 atoms, 36 k-points, further k-points of its own for the field's response): 45 s on 16 vCPUs (AMD EPYC)."]}}